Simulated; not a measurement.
{"formula": "Ba3SrSi2", "space_group": "Pmc2_1", "property": "electronic permittivity and Born charges", "method": {"name": "HSE06 perturbation theory, with the ions held, on the structure from r²SCAN", "program": "dft", "known_error": "In our tests of HSE06 on 19 crystals without moments, the electronic permittivity was typically 2% from the measured one, and at worst 35% too low."}, "notes": ["The structure's stability wasn't tested in HSE06."], "caution": "Some of these results are doubtful; see the notes after them.", "values": {"electronic_permittivity": null, "refractive_index": null, "principal_refractive_indices": null, "birefringence": null, "reflectance_below_the_gap": null, "electronic_polarisability_Å3_per_formula_unit": null, "electronic_permittivity_tensor": null, "born_charges_e": null}, "structure": {"cell": {"a": 5.372, "b": 10.114, "c": 8.278}, "sites": [["Ba", "2a", 0, 0.0798, 0], ["Ba", "2a", 0, 0.3345, 0.3673], ["Ba", "2b", 0.5, 0.1685, 0.6642], ["Sr", "2b", 0.5, 0.4166, 0.0308], ["Si", "2a", 0, 0.3514, 0.7741], ["Si", "2b", 0.5, 0.1528, 0.2586]], "relaxed_in": "r²SCAN", "starting_structure": "a calculated one from the Alexandria database"}, "ground_state": {"method": "r²SCAN", "program": "dft", "energy_above_hull_meV_per_atom": 34, "magnetic_order": "none"}, "notes_on_the_results": {"notes": ["The numbers that follow are only as calculated, and are too unsure to count as results. The response to a field didn't converge with the k-points of our usual mesh, and no finer one was run.", "Electronic permittivity ε∞, with the ions held: 12.27 along a, 12.98 along b and 13.84 along c, with a mean of 13.03. Well below the gap and above the vibrations, the mean gives a refractive index of 3.610, and the birefringence is 0.217.", "Born charges in e, as means over directions: Ba1 +2.29 (principal values +2.02, +2.28 and +2.57), Ba2 +1.67 (principal values +1.49, +1.62 and +1.90), Ba3 +1.78 (principal values +1.63, +1.64 and +2.07), Sr +2.34 (principal values +2.14, +2.30 and +2.58), Si1 −4.03, Si2 −4.05.", "Where the gap without exact exchange is narrow or closed, as it is here, HSE06's electronic permittivity can be far off.", "The remaining notes are on the crystal's structure and ground state.", "In r²SCAN, a gap as narrow as this crystal's is often half the real one, or less."]}, "run_times": {"this_property": ["HSE06 single point (12 atoms, 24 k-points): 18 s on 16 vCPUs (AMD EPYC).", "HSE06 DFPT permittivity and Born charges with their ground state (12 atoms, 24 k-points): 10 min on 32 vCPUs (AMD EPYC).", "Together these used 5.4 vCPU-hours."]}}